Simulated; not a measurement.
{"material": "amorphous Sc₀.₉Al₀.₁O₁.₅ on 4H-SiC", "family": "amorphous insulators on GaN and silicon carbide", "design": {"channel": "4H-SiC", "host": "Sc", "guest": "Al", "share": 0.1, "nitrogen": 0}, "what": "one periodic stack of partly crystallised Sc₀.₉Al₀.₁O₁.₅ and 4H-SiC(0001), with two interfaces", "formula": "Al4Sc36C120H24O72Si120", "method": "Quenched from the melt with the learned potential PET-MAD, and partly relaxed in r²SCAN with the channel's inner planes held. The barriers use this stack's line-up, HSE06 edges for the channel, and dielectric-dependent PBE0 edges for the vibrating glass. The channel is two mirrored halves, whose backs are capped with hydrogen and face each other across a gap.", "check_against_measurements": {"summary": "Barriers for holes were compared with 18 photoemission values from three groups, mostly of simple oxides on GaN. A change of insulator within one group's values was 0.63 eV off, against 1.03 eV for predicting no change, but among the metal oxides alone it was hardly better than predicting no change. Barriers for electrons failed the same check (1.6 eV off, no better than no change), and oxynitrides, the interface's own dipole and the other properties are unchecked.", "properties": {"barrier for holes": {"bar": "missed, with an error in a change of 0.63 eV, where 0.5 was allowed and predicting no change gives 1.03", "least_change_taken_as_resolved": "0.65 eV"}}, "failed": {"barrier for electrons": "an error in a change of 1.63 eV, against a bar of 0.50 and 1.60 for predicting no change"}}, "known_limit": "Against 12 measured cases on GaN and SiC, ten of this method's conduction edges were within about 0.8 eV, as often high as low. MgO's was about 3 eV too low, and that of an oxide of Al and Ti 1.5 eV too high. So a change in the barrier for electrons between insulators was no better than predicting none.", "caveats": ["By our own rule, a cell is partly crystallised if its cations' strongest Bragg peak is over half a perfect crystal's. Glassy ones have 0.15 to 0.4 of it, and some lie between.", "The hybrid's gaps of these glasses can miss those of real films by about 2 eV either way. Silica's is 9.9 eV against a measured 8.9 (Afanas'ev and Stesmans, 2000), and MgO's barriers on GaN are 2.3 eV for holes and 0.1 for electrons, against a measured 1.2 and 2.8 (Supardan and colleagues, 2019)."], "quench_ps": 13.8, "partly_crystallised": true, "strongest_bragg_peak_of_the_cations": 0.501, "barriers_ev": {"electrons": 0.707, "holes": 2.116}, "r2scan_gap_at_one_k_point_ev": 2.732, "largest_force_left_ev_angstrom": 0.109, "structure_from_learned_potential": {"lattice_angstrom": [[9.228, 5.328, 0.0], [-9.228, 5.328, 0.0], [0.0, 0.0, 43.313]], "sites_fractional": [["Si", 0.0017, 0.5063, 0.6314], ["Si", 0.1659, 0.8312, 0.633], ["Si", 0.0031, 0.001, 0.6329], ["Si", 0.1729, 0.3357, 0.6333], ["Si", 0.3372, 0.6648, 0.6318], ["Si", 0.333, 0.1646, 0.6333], ["Si", 0.5022, 0.4962, 0.6324], ["Si", 0.6683, 0.8396, 0.6317], ["Si", 0.499, 0.9966, 0.634], ["Si", 0.6683, 0.3333, 0.6337], ["Si", 0.833, 0.6666, 0.6316], ["Si", 0.8376, 0.1704, 0.6325], ["C", 0.1707, 0.6688, 0.618], ["C", 0.3329, 0.9978, 0.6193], ["C", 0.1685, 0.1669, 0.6183], ["C", 0.3372, 0.4994, 0.6177], ["C", 0.5004, 0.834, 0.6176], ["C", 0.5011, 0.3298, 0.6183], ["C", 0.6669, 0.6686, 0.6187], ["C", 0.8379, 0.004, 0.618], ["C", 0.6671, 0.1654, 0.6193], ["C", 0.8318, 0.4997, 0.6175], ["C", 0.0012, 0.8333, 0.6182], ["C", 0.0041, 0.3377, 0.6189], ["Si", 0.1675, 0.6673, 0.5744], ["Si", 0.3332, 0.9995, 0.575], ["Si", 0.167, 0.1668, 0.5748], ["Si", 0.3339, 0.4996, 0.5745], ["Si", 0.5, 0.8337, 0.5744], ["Si", 0.5, 0.3324, 0.5748], ["Si", 0.6664, 0.6669, 0.5747], ["Si", 0.8343, 0.001, 0.5745], ["Si", 0.6664, 0.1662, 0.5751], ["Si", 0.8325, 0.4996, 0.5743], ["Si", 0.0005, 0.8335, 0.5745], ["Si", 0.0008, 0.334, 0.5749], ["C", 0.1667, 0.5, 0.5602], ["C", 0.3333, 0.8333, 0.5602], ["C", 0.1667, 1.0, 0.5602], ["C", 0.3333, 0.3333, 0.5602], ["C", 0.5, 0.6667, 0.5602], ["C", 0.5, 0.1667, 0.5602], ["C", 0.6667, 0.5, 0.5602], ["C", 0.8333, 0.8333, 0.5602], ["C", 0.6667, 1.0, 0.5602], ["C", 0.8333, 0.3333, 0.5602], ["C", 0.0, 0.6667, 0.5602], ["C", 0.0, 0.1667, 0.5602], ["Si", 0.1667, 0.5, 0.5164], ["Si", 0.3333, 0.8333, 0.5164], ["Si", 0.1667, 1.0, 0.5164], ["Si", 0.3333, 0.3333, 0.5164], ["Si", 0.5, 0.6667, 0.5164], ["Si", 0.5, 0.1667, 0.5164], ["Si", 0.6667, 0.5, 0.5164], ["Si", 0.8333, 0.8333, 0.5164], ["Si", 0.6667, 1.0, 0.5164], ["Si", 0.8333, 0.3333, 0.5164], ["Si", 0.0, 0.6667, 0.5164], ["Si", 0.0, 0.1667, 0.5164], ["C", 0.1667, 0.6667, 0.5019], ["C", 0.3333, 0.0, 0.5019], ["C", 0.1667, 0.1667, 0.5019], ["C", 0.3333, 0.5, 0.5019], ["C", 0.5, 0.8333, 0.5019], ["C", 0.5, 0.3333, 0.5019], ["C", 0.6667, 0.6667, 0.5019], ["C", 0.8333, 0.0, 0.5019], ["C", 0.6667, 0.1667, 0.5019], ["C", 0.8333, 0.5, 0.5019], ["C", 0.0, 0.8333, 0.5019], ["C", 0.0, 0.3333, 0.5019], ["Si", 0.1667, 0.6667, 0.4583], ["Si", 0.3333, 0.0, 0.4583], ["Si", 0.1667, 0.1667, 0.4583], ["Si", 0.3333, 0.5, 0.4583], ["Si", 0.5, 0.8333, 0.4583], ["Si", 0.5, 0.3333, 0.4583], ["Si", 0.6667, 0.6667, 0.4583], ["Si", 0.8333, 0.0, 0.4583], ["Si", 0.6667, 0.1667, 0.4583], ["Si", 0.8333, 0.5, 0.4583], ["Si", 0.0, 0.8333, 0.4583], ["Si", 0.0, 0.3333, 0.4583], ["C", 1.0, 0.5, 0.4439], ["C", 0.1667, 0.8333, 0.4439], ["C", 0.0, 0.0, 0.4439], ["C", 0.1667, 0.3333, 0.4439], ["C", 0.3333, 0.6667, 0.4439], ["C", 0.3333, 0.1667, 0.4439], ["C", 0.5, 0.5, 0.4439], ["C", 0.6667, 0.8333, 0.4439], ["C", 0.5, 1.0, 0.4439], ["C", 0.6667, 0.3333, 0.4439], ["C", 0.8333, 0.6667, 0.4439], ["C", 0.8333, 0.1667, 0.4439], ["Si", 1.0, 0.5, 0.4002], ["Si", 0.1667, 0.8333, 0.4002], ["Si", 0.0, 0.0, 0.4002], ["Si", 0.1667, 0.3333, 0.4002], ["Si", 0.3333, 0.6667, 0.4002], ["Si", 0.3333, 0.1667, 0.4002], ["Si", 0.5, 0.5, 0.4002], ["Si", 0.6667, 0.8333, 0.4002], ["Si", 0.5, 1.0, 0.4002], ["Si", 0.6667, 0.3333, 0.4002], ["Si", 0.8333, 0.6667, 0.4002], ["Si", 0.8333, 0.1667, 0.4002], ["C", 0.1667, 0.6667, 0.3856], ["C", 0.3333, 0.0, 0.3856], ["C", 0.1667, 0.1667, 0.3856], ["C", 0.3333, 0.5, 0.3856], ["C", 0.5, 0.8333, 0.3856], ["C", 0.5, 0.3333, 0.3856], ["C", 0.6667, 0.6667, 0.3856], ["C", 0.8333, 0.0, 0.3856], ["C", 0.6667, 0.1667, 0.3856], ["C", 0.8333, 0.5, 0.3856], ["C", 0.0, 0.8333, 0.3856], ["C", 0.0, 0.3333, 0.3856], ["H", 0.1667, 0.6667, 0.3609], ["H", 0.3333, 0.0, 0.3609], ["H", 0.1667, 0.1667, 0.3609], ["H", 0.3333, 0.5, 0.3609], ["H", 0.5, 0.8333, 0.3609], ["H", 0.5, 0.3333, 0.3609], ["H", 0.6667, 0.6667, 0.3609], ["H", 0.8333, 0.0, 0.3609], ["H", 0.6667, 0.1667, 0.3609], ["H", 0.8333, 0.5, 0.3609], ["H", 0.0, 0.8333, 0.3609], ["H", 0.0, 0.3333, 0.3609], ["Si", 0.9963, 0.5008, 0.9976], ["Si", 0.1661, 0.8356, 0.9993], ["Si", 0.9984, 0.0066, 0.9989], ["Si", 0.1704, 0.3389, 0.0007], ["Si", 0.3312, 0.6667, 0.9993], ["Si", 0.3285, 0.1668, 0.9998], ["Si", 0.4979, 0.5036, 0.9993], ["Si", 0.6653, 0.8357, 0.0008], ["Si", 0.5013, 0.0045, 0.0001], ["Si", 0.6636, 0.3358, 0.0007], ["Si", 0.8295, 0.6665, 0.9991], ["Si", 0.8356, 0.1706, 0.9999], ["C", 0.1643, 0.6672, 0.0131], ["C", 0.3329, 0.0017, 0.0144], ["C", 0.1647, 0.1692, 0.0147], ["C", 0.3343, 0.5042, 0.015], ["C", 0.4973, 0.8349, 0.0141], ["C", 0.4962, 0.3351, 0.014], ["C", 0.6651, 0.668, 0.0143], ["C", 0.8321, 0.0025, 0.0146], ["C", 0.6678, 0.1701, 0.0142], ["C", 0.8321, 0.5019, 0.0142], ["C", 0.9981, 0.8363, 0.0126], ["C", 0.0013, 0.3373, 0.0137], ["Si", 0.166, 0.6665, 0.0575], ["Si", 0.3332, 0.0001, 0.058], ["Si", 0.1662, 0.1669, 0.0581], ["Si", 0.3337, 0.5009, 0.0583], ["Si", 0.4992, 0.8334, 0.058], ["Si", 0.4992, 0.3338, 0.0579], ["Si", 0.6664, 0.6666, 0.058], ["Si", 0.8335, 0.0005, 0.0581], ["Si", 0.6669, 0.1672, 0.0581], ["Si", 0.8335, 0.5005, 0.0578], ["Si", 0.9996, 0.8339, 0.0573], ["Si", 0.0002, 0.3343, 0.0577], ["C", 0.1667, 0.5, 0.0725], ["C", 0.3333, 0.8333, 0.0725], ["C", 0.1667, 1.0, 0.0725], ["C", 0.3333, 0.3333, 0.0725], ["C", 0.5, 0.6667, 0.0725], ["C", 0.5, 0.1667, 0.0725], ["C", 0.6667, 0.5, 0.0725], ["C", 0.8333, 0.8333, 0.0725], ["C", 0.6667, 1.0, 0.0725], ["C", 0.8333, 0.3333, 0.0725], ["C", 0.0, 0.6667, 0.0725], ["C", 0.0, 0.1667, 0.0725], ["Si", 0.1667, 0.5, 0.1163], ["Si", 0.3333, 0.8333, 0.1163], ["Si", 0.1667, 1.0, 0.1163], ["Si", 0.3333, 0.3333, 0.1163], ["Si", 0.5, 0.6667, 0.1163], ["Si", 0.5, 0.1667, 0.1163], ["Si", 0.6667, 0.5, 0.1163], ["Si", 0.8333, 0.8333, 0.1163], ["Si", 0.6667, 1.0, 0.1163], ["Si", 0.8333, 0.3333, 0.1163], ["Si", 0.0, 0.6667, 0.1163], ["Si", 0.0, 0.1667, 0.1163], ["C", 0.1667, 0.6667, 0.1308], ["C", 0.3333, 0.0, 0.1308], ["C", 0.1667, 0.1667, 0.1308], ["C", 0.3333, 0.5, 0.1308], ["C", 0.5, 0.8333, 0.1308], ["C", 0.5, 0.3333, 0.1308], ["C", 0.6667, 0.6667, 0.1308], ["C", 0.8333, 0.0, 0.1308], ["C", 0.6667, 0.1667, 0.1308], ["C", 0.8333, 0.5, 0.1308], ["C", 0.0, 0.8333, 0.1308], ["C", 0.0, 0.3333, 0.1308], ["Si", 0.1667, 0.6667, 0.1744], ["Si", 0.3333, 0.0, 0.1744], ["Si", 0.1667, 0.1667, 0.1744], ["Si", 0.3333, 0.5, 0.1744], ["Si", 0.5, 0.8333, 0.1744], ["Si", 0.5, 0.3333, 0.1744], ["Si", 0.6667, 0.6667, 0.1744], ["Si", 0.8333, 0.0, 0.1744], ["Si", 0.6667, 0.1667, 0.1744], ["Si", 0.8333, 0.5, 0.1744], ["Si", 0.0, 0.8333, 0.1744], ["Si", 0.0, 0.3333, 0.1744], ["C", 1.0, 0.5, 0.1888], ["C", 0.1667, 0.8333, 0.1888], ["C", 0.0, 0.0, 0.1888], ["C", 0.1667, 0.3333, 0.1888], ["C", 0.3333, 0.6667, 0.1888], ["C", 0.3333, 0.1667, 0.1888], ["C", 0.5, 0.5, 0.1888], ["C", 0.6667, 0.8333, 0.1888], ["C", 0.5, 1.0, 0.1888], ["C", 0.6667, 0.3333, 0.1888], ["C", 0.8333, 0.6667, 0.1888], ["C", 0.8333, 0.1667, 0.1888], ["Si", 1.0, 0.5, 0.2325], ["Si", 0.1667, 0.8333, 0.2325], ["Si", 0.0, 0.0, 0.2325], ["Si", 0.1667, 0.3333, 0.2325], ["Si", 0.3333, 0.6667, 0.2325], ["Si", 0.3333, 0.1667, 0.2325], ["Si", 0.5, 0.5, 0.2325], ["Si", 0.6667, 0.8333, 0.2325], ["Si", 0.5, 1.0, 0.2325], ["Si", 0.6667, 0.3333, 0.2325], ["Si", 0.8333, 0.6667, 0.2325], ["Si", 0.8333, 0.1667, 0.2325], ["C", 0.1667, 0.6667, 0.2471], ["C", 0.3333, 0.0, 0.2471], ["C", 0.1667, 0.1667, 0.2471], ["C", 0.3333, 0.5, 0.2471], ["C", 0.5, 0.8333, 0.2471], ["C", 0.5, 0.3333, 0.2471], ["C", 0.6667, 0.6667, 0.2471], ["C", 0.8333, 0.0, 0.2471], ["C", 0.6667, 0.1667, 0.2471], ["C", 0.8333, 0.5, 0.2471], ["C", 0.0, 0.8333, 0.2471], ["C", 0.0, 0.3333, 0.2471], ["H", 0.1667, 0.6667, 0.2718], ["H", 0.3333, 0.0, 0.2718], ["H", 0.1667, 0.1667, 0.2718], ["H", 0.3333, 0.5, 0.2718], ["H", 0.5, 0.8333, 0.2718], ["H", 0.5, 0.3333, 0.2718], ["H", 0.6667, 0.6667, 0.2718], ["H", 0.8333, 0.0, 0.2718], ["H", 0.6667, 0.1667, 0.2718], ["H", 0.8333, 0.5, 0.2718], ["H", 0.0, 0.8333, 0.2718], ["H", 0.0, 0.3333, 0.2718], ["Sc", 0.0955, 0.9517, 0.8183], ["O", 0.8398, 0.6725, 0.6698], ["O", 0.416, 0.2595, 0.7957], ["O", 0.1544, 0.8196, 0.6721], ["O", 0.5976, 0.2812, 0.8417], ["Sc", 0.3418, 0.7935, 0.7029], ["Sc", 0.8596, 0.0059, 0.8736], ["O", 0.9793, 0.4954, 0.9599], ["O", 0.3264, 0.0144, 0.9139], ["O", 0.0587, 0.8291, 0.8987], ["O", 0.743, 0.8733, 0.9061], ["O", 0.9197, 0.3132, 0.7788], ["Sc", 0.6688, 0.6897, 0.9318], ["O", 0.7523, 0.591, 0.9023], ["O", 0.4414, 0.832, 0.7874], ["Sc", 0.4826, 0.2029, 0.9321], ["Sc", 0.1178, 0.4783, 0.7549], ["O", 0.9216, 0.8028, 0.7865], ["O", 0.1457, 0.3495, 0.8453], ["O", 0.7489, 0.4482, 0.7743], ["O", 0.1088, 0.78, 0.8402], ["O", 0.8321, 0.9957, 0.7201], ["Sc", 0.3403, 0.8393, 0.9354], ["Sc", 0.7834, 0.8013, 0.6983], ["O", 0.434, 0.4218, 0.8484], ["Sc", 0.1895, 0.9932, 0.7072], ["O", 0.2404, 0.8606, 0.7296], ["O", 0.6729, 0.3345, 0.6718], ["O", 0.5232, 0.9335, 0.9062], ["O", 0.3433, 0.6582, 0.6694], ["O", 0.9523, 0.5541, 0.7237], ["Sc", 0.6915, 0.0046, 0.9337], ["Sc", 0.3447, 0.4941, 0.8193], ["Sc", 0.8702, 0.3653, 0.6996], ["O", 0.5452, 0.6003, 0.7943], ["Sc", 0.6171, 0.9826, 0.815], ["O", 0.1042, 0.6322, 0.7813], ["Sc", 0.0088, 0.2446, 0.8097], ["O", 0.4728, 0.6233, 0.9094], ["O", 0.846, 0.1817, 0.6711], ["Al", 0.3363, 0.5078, 0.9385], ["O", 0.9185, 0.8847, 0.8469], ["Al", 0.7454, 0.2782, 0.7678], ["O", 0.1885, 0.3549, 0.9628], ["O", 0.6017, 0.6841, 0.7214], ["Al", 0.4237, 0.1279, 0.8237], ["O", 0.8124, 0.6526, 0.961], ["O", 0.4346, 0.9682, 0.841], ["Sc", 0.0269, 0.1773, 0.6988], ["Al", 0.9865, 0.6799, 0.6929], ["Sc", 0.2547, 0.2691, 0.8759], ["O", 0.5101, 0.0097, 0.9618], ["Sc", 0.4834, 0.7707, 0.8791], ["O", 0.3152, 0.6215, 0.7325], ["Sc", 0.416, 0.9966, 0.7585], ["O", 0.9426, 0.4814, 0.8735], ["O", 0.3936, 0.3812, 0.7272], ["O", 0.6546, 0.3369, 0.9627], ["O", 0.3314, 0.1546, 0.6715], ["O", 0.8443, 0.1688, 0.9619], ["Sc", 0.5335, 0.7456, 0.7592], ["O", 0.3289, 0.6591, 0.9605], ["Sc", 0.5918, 0.4241, 0.8763], ["Sc", 0.1501, 0.5213, 0.8751], ["Sc", 0.2832, 0.2438, 0.7614], ["O", 0.6758, 0.8624, 0.669], ["Sc", 0.6735, 0.0309, 0.7018], ["O", 0.3105, 0.6417, 0.8411], ["Sc", 0.4908, 0.2978, 0.7], ["O", 0.4903, 0.5161, 0.9611], ["O", 0.1741, 0.842, 0.9613], ["O", 0.195, 0.4084, 0.9072], ["Sc", 0.6048, 0.4358, 0.8072], ["O", 0.1142, 0.1058, 0.7319], ["O", 0.7102, 0.2204, 0.7277], ["O", 0.3846, 0.139, 0.7319], ["O", 0.1841, 0.3359, 0.6707], ["O", 0.6411, 0.8466, 0.8455], ["O", 0.7374, 0.5877, 0.8389], ["O", 0.5038, 0.4791, 0.6699], ["Sc", 0.7804, 0.2715, 0.8706], ["O", 0.0075, 0.0009, 0.6708], ["Sc", 0.7392, 0.7651, 0.8178], ["O", 0.9949, 0.5303, 0.6685], ["Sc", 0.3951, 0.5331, 0.7014], ["O", 0.4938, 0.9812, 0.6719], ["O", 0.2786, 0.9724, 0.7944], ["Sc", 0.2574, 0.9088, 0.8742], ["O", 0.0603, 0.098, 0.7928], ["O", 0.2654, 0.7258, 0.8943], ["O", 0.4194, 0.3126, 0.9044], ["O", 0.6727, 0.3085, 0.904], ["O", 0.2127, 0.3905, 0.7819], ["Sc", 0.8159, 0.484, 0.9352], ["Sc", 0.9254, 0.9625, 0.7593], ["O", 0.5962, 0.1328, 0.7873], ["Sc", 0.9209, 0.6905, 0.8682], ["O", 0.7279, 0.903, 0.783], ["Sc", 0.0259, 0.2206, 0.9321], ["O", 0.5169, 0.9067, 0.7302], ["O", 0.8482, 0.1651, 0.901], ["O", 0.0265, 0.3412, 0.7195], ["O", 0.0749, 0.1096, 0.9001], ["O", 0.9606, 0.8029, 0.7214], ["O", 0.318, 0.1578, 0.9622], ["Sc", 0.9383, 0.6446, 0.7636], ["O", 0.0053, 0.0269, 0.9608], ["Sc", 0.1301, 0.9778, 0.932], ["Sc", 0.2595, 0.7708, 0.8116], ["O", 0.6652, 0.8386, 0.963], ["O", 0.2646, 0.0928, 0.8489], ["O", 0.8209, 0.1409, 0.8377]]}, "structure_after_r2scan": {"lattice_angstrom": [[9.228, 5.328, 0.0], [-9.228, 5.328, 0.0], [0.0, 0.0, 43.313]], "sites_fractional": [["Si", 0.0008, 0.5038, 0.6317], ["Si", 0.1648, 0.8288, 0.633], ["Si", 0.0018, 0.9981, 0.6331], ["Si", 0.1714, 0.3332, 0.6336], ["Si", 0.3359, 0.6624, 0.6319], ["Si", 0.3313, 0.162, 0.6334], ["Si", 0.5014, 0.4942, 0.6327], ["Si", 0.6666, 0.8367, 0.632], ["Si", 0.4978, 0.9942, 0.6341], ["Si", 0.6673, 0.3311, 0.6339], ["Si", 0.8323, 0.6641, 0.6318], ["Si", 0.8363, 0.1679, 0.6326], ["C", 0.1696, 0.6666, 0.6181], ["C", 0.332, 0.9961, 0.6194], ["C", 0.1672, 0.1648, 0.6185], ["C", 0.3361, 0.4972, 0.618], ["C", 0.4993, 0.8317, 0.6177], ["C", 0.4999, 0.3279, 0.6186], ["C", 0.6663, 0.6665, 0.619], ["C", 0.8365, 0.0014, 0.6183], ["C", 0.6662, 0.1635, 0.6196], ["C", 0.8312, 0.4977, 0.6177], ["C", 0.0003, 0.8311, 0.6183], ["C", 0.0029, 0.3354, 0.6192], ["Si", 0.1674, 0.667, 0.5745], ["Si", 0.3329, 0.999, 0.5751], ["Si", 0.1668, 0.1664, 0.5749], ["Si", 0.3337, 0.4992, 0.5746], ["Si", 0.4998, 0.8332, 0.5745], ["Si", 0.4998, 0.332, 0.5749], ["Si", 0.6663, 0.6665, 0.5748], ["Si", 0.8342, 0.0005, 0.5747], ["Si", 0.6662, 0.1658, 0.5752], ["Si", 0.8323, 0.4991, 0.5744], ["Si", 0.0003, 0.8332, 0.5746], ["Si", 0.0006, 0.3337, 0.575], ["C", 0.1667, 0.5, 0.5602], ["C", 0.3333, 0.8333, 0.5602], ["C", 0.1667, 1.0, 0.5602], ["C", 0.3333, 0.3333, 0.5602], ["C", 0.5, 0.6667, 0.5602], ["C", 0.5, 0.1667, 0.5602], ["C", 0.6667, 0.5, 0.5602], ["C", 0.8333, 0.8333, 0.5602], ["C", 0.6667, 1.0, 0.5602], ["C", 0.8333, 0.3333, 0.5602], ["C", 0.0, 0.6667, 0.5602], ["C", 0.0, 0.1667, 0.5602], ["Si", 0.1667, 0.5, 0.5164], ["Si", 0.3333, 0.8333, 0.5164], ["Si", 0.1667, 1.0, 0.5164], ["Si", 0.3333, 0.3333, 0.5164], ["Si", 0.5, 0.6667, 0.5164], ["Si", 0.5, 0.1667, 0.5164], ["Si", 0.6667, 0.5, 0.5164], ["Si", 0.8333, 0.8333, 0.5164], ["Si", 0.6667, 1.0, 0.5164], ["Si", 0.8333, 0.3333, 0.5164], ["Si", 0.0, 0.6667, 0.5164], ["Si", 0.0, 0.1667, 0.5164], ["C", 0.1667, 0.6667, 0.5019], ["C", 0.3333, 0.0, 0.5019], ["C", 0.1667, 0.1667, 0.5019], ["C", 0.3333, 0.5, 0.5019], ["C", 0.5, 0.8333, 0.5019], ["C", 0.5, 0.3333, 0.5019], ["C", 0.6667, 0.6667, 0.5019], ["C", 0.8333, 0.0, 0.5019], ["C", 0.6667, 0.1667, 0.5019], ["C", 0.8333, 0.5, 0.5019], ["C", 0.0, 0.8333, 0.5019], ["C", 0.0, 0.3333, 0.5019], ["Si", 0.1667, 0.6667, 0.4583], ["Si", 0.3333, 0.0, 0.4583], ["Si", 0.1667, 0.1667, 0.4583], ["Si", 0.3333, 0.5, 0.4583], ["Si", 0.5, 0.8333, 0.4583], ["Si", 0.5, 0.3333, 0.4583], ["Si", 0.6667, 0.6667, 0.4583], ["Si", 0.8333, 0.0, 0.4583], ["Si", 0.6667, 0.1667, 0.4583], ["Si", 0.8333, 0.5, 0.4583], ["Si", 0.0, 0.8333, 0.4583], ["Si", 0.0, 0.3333, 0.4583], ["C", 1.0, 0.5, 0.4439], ["C", 0.1667, 0.8333, 0.4439], ["C", 0.0, 0.0, 0.4439], ["C", 0.1667, 0.3333, 0.4439], ["C", 0.3333, 0.6667, 0.4439], ["C", 0.3333, 0.1667, 0.4439], ["C", 0.5, 0.5, 0.4439], ["C", 0.6667, 0.8333, 0.4439], ["C", 0.5, 1.0, 0.4439], ["C", 0.6667, 0.3333, 0.4439], ["C", 0.8333, 0.6667, 0.4439], ["C", 0.8333, 0.1667, 0.4439], ["Si", 1.0, 0.5, 0.4002], ["Si", 0.1667, 0.8333, 0.4002], ["Si", 0.0, 0.0, 0.4002], ["Si", 0.1667, 0.3333, 0.4002], ["Si", 0.3333, 0.6667, 0.4002], ["Si", 0.3333, 0.1667, 0.4002], ["Si", 0.5, 0.5, 0.4002], ["Si", 0.6667, 0.8333, 0.4002], ["Si", 0.5, 1.0, 0.4002], ["Si", 0.6667, 0.3333, 0.4002], ["Si", 0.8333, 0.6667, 0.4002], ["Si", 0.8333, 0.1667, 0.4002], ["C", 0.1667, 0.6667, 0.3856], ["C", 0.3333, 0.0, 0.3856], ["C", 0.1667, 0.1667, 0.3856], ["C", 0.3333, 0.5, 0.3856], ["C", 0.5, 0.8333, 0.3856], ["C", 0.5, 0.3333, 0.3856], ["C", 0.6667, 0.6667, 0.3856], ["C", 0.8333, 0.0, 0.3856], ["C", 0.6667, 0.1667, 0.3856], ["C", 0.8333, 0.5, 0.3856], ["C", 0.0, 0.8333, 0.3856], ["C", 0.0, 0.3333, 0.3856], ["H", 0.1667, 0.6667, 0.3609], ["H", 0.3333, 0.0, 0.3609], ["H", 0.1667, 0.1667, 0.3609], ["H", 0.3333, 0.5, 0.3609], ["H", 0.5, 0.8333, 0.3609], ["H", 0.5, 0.3333, 0.3609], ["H", 0.6667, 0.6667, 0.3609], ["H", 0.8333, 0.0, 0.3609], ["H", 0.6667, 0.1667, 0.3609], ["H", 0.8333, 0.5, 0.3609], ["H", 0.0, 0.8333, 0.3609], ["H", 0.0, 0.3333, 0.3609], ["Si", 0.996, 0.4992, 0.998], ["Si", 0.1664, 0.8342, 0.9996], ["Si", 0.9992, 0.0051, 0.9992], ["Si", 0.17, 0.3372, 0.001], ["Si", 0.3308, 0.6649, 0.9997], ["Si", 0.3292, 0.1657, 0.0], ["Si", 0.4976, 0.502, 0.9996], ["Si", 0.6653, 0.8342, 0.001], ["Si", 0.5011, 0.0028, 0.0002], ["Si", 0.6636, 0.3345, 0.0008], ["Si", 0.8296, 0.6653, 0.9993], ["Si", 0.8355, 0.1686, 0.0001], ["C", 0.1643, 0.6659, 0.0133], ["C", 0.3331, 0.0007, 0.0145], ["C", 0.1654, 0.1683, 0.0148], ["C", 0.334, 0.5027, 0.0152], ["C", 0.4973, 0.8334, 0.0142], ["C", 0.4967, 0.3342, 0.0141], ["C", 0.6652, 0.667, 0.0144], ["C", 0.8324, 0.0009, 0.0147], ["C", 0.6678, 0.1688, 0.0142], ["C", 0.8318, 0.5007, 0.0144], ["C", 0.9984, 0.8349, 0.0128], ["C", 0.001, 0.3357, 0.0139], ["Si", 0.166, 0.6661, 0.0575], ["Si", 0.3334, 0.9999, 0.058], ["Si", 0.1663, 0.1667, 0.0581], ["Si", 0.3336, 0.5006, 0.0583], ["Si", 0.499, 0.833, 0.0579], ["Si", 0.4991, 0.3336, 0.0579], ["Si", 0.6663, 0.6663, 0.058], ["Si", 0.8335, 0.0002, 0.0581], ["Si", 0.667, 0.1669, 0.058], ["Si", 0.8333, 0.5001, 0.0579], ["Si", 0.9995, 0.8336, 0.0574], ["Si", 0.0001, 0.3339, 0.0577], ["C", 0.1667, 0.5, 0.0725], ["C", 0.3333, 0.8333, 0.0725], ["C", 0.1667, 1.0, 0.0725], ["C", 0.3333, 0.3333, 0.0725], ["C", 0.5, 0.6667, 0.0725], ["C", 0.5, 0.1667, 0.0725], ["C", 0.6667, 0.5, 0.0725], ["C", 0.8333, 0.8333, 0.0725], ["C", 0.6667, 1.0, 0.0725], ["C", 0.8333, 0.3333, 0.0725], ["C", 0.0, 0.6667, 0.0725], ["C", 0.0, 0.1667, 0.0725], ["Si", 0.1667, 0.5, 0.1163], ["Si", 0.3333, 0.8333, 0.1163], ["Si", 0.1667, 1.0, 0.1163], ["Si", 0.3333, 0.3333, 0.1163], ["Si", 0.5, 0.6667, 0.1163], ["Si", 0.5, 0.1667, 0.1163], ["Si", 0.6667, 0.5, 0.1163], ["Si", 0.8333, 0.8333, 0.1163], ["Si", 0.6667, 1.0, 0.1163], ["Si", 0.8333, 0.3333, 0.1163], ["Si", 0.0, 0.6667, 0.1163], ["Si", 0.0, 0.1667, 0.1163], ["C", 0.1667, 0.6667, 0.1308], ["C", 0.3333, 0.0, 0.1308], ["C", 0.1667, 0.1667, 0.1308], ["C", 0.3333, 0.5, 0.1308], ["C", 0.5, 0.8333, 0.1308], ["C", 0.5, 0.3333, 0.1308], ["C", 0.6667, 0.6667, 0.1308], ["C", 0.8333, 0.0, 0.1308], ["C", 0.6667, 0.1667, 0.1308], ["C", 0.8333, 0.5, 0.1308], ["C", 0.0, 0.8333, 0.1308], ["C", 0.0, 0.3333, 0.1308], ["Si", 0.1667, 0.6667, 0.1744], ["Si", 0.3333, 0.0, 0.1744], ["Si", 0.1667, 0.1667, 0.1744], ["Si", 0.3333, 0.5, 0.1744], ["Si", 0.5, 0.8333, 0.1744], ["Si", 0.5, 0.3333, 0.1744], ["Si", 0.6667, 0.6667, 0.1744], ["Si", 0.8333, 0.0, 0.1744], ["Si", 0.6667, 0.1667, 0.1744], ["Si", 0.8333, 0.5, 0.1744], ["Si", 0.0, 0.8333, 0.1744], ["Si", 0.0, 0.3333, 0.1744], ["C", 1.0, 0.5, 0.1888], ["C", 0.1667, 0.8333, 0.1888], ["C", 0.0, 0.0, 0.1888], ["C", 0.1667, 0.3333, 0.1888], ["C", 0.3333, 0.6667, 0.1888], ["C", 0.3333, 0.1667, 0.1888], ["C", 0.5, 0.5, 0.1888], ["C", 0.6667, 0.8333, 0.1888], ["C", 0.5, 1.0, 0.1888], ["C", 0.6667, 0.3333, 0.1888], ["C", 0.8333, 0.6667, 0.1888], ["C", 0.8333, 0.1667, 0.1888], ["Si", 1.0, 0.5, 0.2325], ["Si", 0.1667, 0.8333, 0.2325], ["Si", 0.0, 0.0, 0.2325], ["Si", 0.1667, 0.3333, 0.2325], ["Si", 0.3333, 0.6667, 0.2325], ["Si", 0.3333, 0.1667, 0.2325], ["Si", 0.5, 0.5, 0.2325], ["Si", 0.6667, 0.8333, 0.2325], ["Si", 0.5, 1.0, 0.2325], ["Si", 0.6667, 0.3333, 0.2325], ["Si", 0.8333, 0.6667, 0.2325], ["Si", 0.8333, 0.1667, 0.2325], ["C", 0.1667, 0.6667, 0.2471], ["C", 0.3333, 0.0, 0.2471], ["C", 0.1667, 0.1667, 0.2471], ["C", 0.3333, 0.5, 0.2471], ["C", 0.5, 0.8333, 0.2471], ["C", 0.5, 0.3333, 0.2471], ["C", 0.6667, 0.6667, 0.2471], ["C", 0.8333, 0.0, 0.2471], ["C", 0.6667, 0.1667, 0.2471], ["C", 0.8333, 0.5, 0.2471], ["C", 0.0, 0.8333, 0.2471], ["C", 0.0, 0.3333, 0.2471], ["H", 0.1667, 0.6667, 0.2718], ["H", 0.3333, 0.0, 0.2718], ["H", 0.1667, 0.1667, 0.2718], ["H", 0.3333, 0.5, 0.2718], ["H", 0.5, 0.8333, 0.2718], ["H", 0.5, 0.3333, 0.2718], ["H", 0.6667, 0.6667, 0.2718], ["H", 0.8333, 0.0, 0.2718], ["H", 0.6667, 0.1667, 0.2718], ["H", 0.8333, 0.5, 0.2718], ["H", 0.0, 0.8333, 0.2718], ["H", 0.0, 0.3333, 0.2718], ["Sc", 0.0946, 0.9474, 0.8183], ["O", 0.8385, 0.6682, 0.6701], ["O", 0.4115, 0.2564, 0.7962], ["O", 0.1524, 0.8159, 0.6724], ["O", 0.5947, 0.2765, 0.8418], ["Sc", 0.3398, 0.7905, 0.7027], ["Sc", 0.8598, 0.0023, 0.8737], ["O", 0.9783, 0.4927, 0.9604], ["O", 0.3262, 0.009, 0.914], ["O", 0.0587, 0.8243, 0.8989], ["O", 0.75, 0.8725, 0.907], ["O", 0.9167, 0.3106, 0.7792], ["Sc", 0.6689, 0.6869, 0.9321], ["O", 0.7514, 0.5865, 0.9025], ["O", 0.4399, 0.8286, 0.7873], ["Sc", 0.4832, 0.1982, 0.9324], ["Sc", 0.1145, 0.4746, 0.7545], ["O", 0.92, 0.798, 0.787], ["O", 0.1439, 0.3435, 0.8455], ["O", 0.7481, 0.4447, 0.7746], ["O", 0.1082, 0.7754, 0.8403], ["O", 0.8285, 0.9902, 0.7203], ["Sc", 0.3398, 0.8344, 0.9355], ["Sc", 0.7807, 0.7958, 0.6982], ["O", 0.4329, 0.4189, 0.8489], ["Sc", 0.1874, 0.9899, 0.7066], ["O", 0.2382, 0.8574, 0.7298], ["O", 0.6706, 0.3309, 0.6722], ["O", 0.5227, 0.9258, 0.9064], ["O", 0.3405, 0.6548, 0.6696], ["O", 0.9515, 0.5496, 0.7239], ["Sc", 0.6925, 0.0007, 0.9337], ["Sc", 0.3426, 0.4872, 0.8192], ["Sc", 0.867, 0.3605, 0.6993], ["O", 0.5433, 0.5961, 0.7949], ["Sc", 0.6165, 0.9785, 0.8149], ["O", 0.1014, 0.6275, 0.7815], ["Sc", 0.0068, 0.2409, 0.8096], ["O", 0.4722, 0.6208, 0.9097], ["O", 0.8442, 0.1775, 0.6714], ["Al", 0.3356, 0.5056, 0.9389], ["O", 0.9184, 0.8791, 0.8473], ["Al", 0.743, 0.2746, 0.7677], ["O", 0.1877, 0.3527, 0.9631], ["O", 0.5996, 0.6783, 0.7219], ["Al", 0.4225, 0.1232, 0.8234], ["O", 0.8125, 0.6502, 0.9613], ["O", 0.4342, 0.9635, 0.8411], ["Sc", 0.0235, 0.1719, 0.6986], ["Al", 0.9848, 0.675, 0.6929], ["Sc", 0.2549, 0.2635, 0.8757], ["O", 0.509, 0.0061, 0.9618], ["Sc", 0.4786, 0.7639, 0.8785], ["O", 0.3138, 0.6186, 0.7327], ["Sc", 0.415, 0.9933, 0.7583], ["O", 0.9418, 0.4766, 0.8738], ["O", 0.3883, 0.3764, 0.7271], ["O", 0.6549, 0.3347, 0.9629], ["O", 0.328, 0.1511, 0.6717], ["O", 0.8444, 0.1652, 0.9621], ["Sc", 0.5308, 0.7404, 0.7592], ["O", 0.3282, 0.6562, 0.9608], ["Sc", 0.5911, 0.4198, 0.8763], ["Sc", 0.1485, 0.5154, 0.8749], ["Sc", 0.2796, 0.2398, 0.7612], ["O", 0.6713, 0.8561, 0.6695], ["Sc", 0.6705, 0.0258, 0.7014], ["O", 0.3102, 0.6365, 0.8409], ["Sc", 0.4871, 0.294, 0.6997], ["O", 0.4893, 0.5136, 0.9614], ["O", 0.175, 0.8397, 0.9616], ["O", 0.195, 0.4065, 0.9077], ["Sc", 0.6028, 0.431, 0.8072], ["O", 0.111, 0.1005, 0.732], ["O", 0.7078, 0.2162, 0.7279], ["O", 0.3817, 0.1358, 0.7321], ["O", 0.1809, 0.3319, 0.6711], ["O", 0.6422, 0.8442, 0.846], ["O", 0.7351, 0.5827, 0.8391], ["O", 0.5032, 0.4773, 0.6703], ["Sc", 0.7797, 0.2675, 0.8705], ["O", 0.0046, 0.9958, 0.6712], ["Sc", 0.7379, 0.7602, 0.818], ["O", 0.9944, 0.5265, 0.669], ["Sc", 0.3918, 0.5292, 0.7011], ["O", 0.4914, 0.9786, 0.6722], ["O", 0.279, 0.9693, 0.7947], ["Sc", 0.2572, 0.9051, 0.8741], ["O", 0.0565, 0.0924, 0.7931], ["O", 0.2643, 0.7209, 0.8942], ["O", 0.4188, 0.307, 0.9045], ["O", 0.6726, 0.3044, 0.9041], ["O", 0.209, 0.3859, 0.7818], ["Sc", 0.8161, 0.4813, 0.9354], ["Sc", 0.9223, 0.9561, 0.7593], ["O", 0.5938, 0.1301, 0.7876], ["Sc", 0.9206, 0.6868, 0.8683], ["O", 0.7251, 0.8968, 0.7833], ["Sc", 0.0264, 0.2177, 0.9323], ["O", 0.5149, 0.9022, 0.7302], ["O", 0.848, 0.162, 0.9011], ["O", 0.0208, 0.3337, 0.72], ["O", 0.0757, 0.1066, 0.9004], ["O", 0.9578, 0.7973, 0.7219], ["O", 0.3201, 0.1555, 0.9625], ["Sc", 0.9362, 0.6403, 0.7636], ["O", 0.0077, 0.0248, 0.9612], ["Sc", 0.1305, 0.9741, 0.9323], ["Sc", 0.2576, 0.7653, 0.8113], ["O", 0.6643, 0.8355, 0.9633], ["O", 0.2638, 0.0881, 0.8491], ["O", 0.8198, 0.1363, 0.8378]]}, "definitions": "The barrier for holes is the channel's valence edge less the insulator's, and that for electrons is the insulator's conduction edge less the channel's. By our own rule, the glass's valence edge passes over one filled level for every 20 anions, which in oxides usually puts it 0.2 to 0.7 eV under the highest, and with nitrogen can put it further. Its conduction edge passes over up to as many empty levels that are spread over fewer than ten atoms.", "run_times": ["r²SCAN and HSE06 on the channel's crystal (8 atoms): 8 s on 16 vCPUs (Intel Xeon).", "melt, quench and vibrations of the glass with PET-MAD, 6 runs (105 atoms): 1,690 to 1,758 s each on 4 vCPUs (AMD EPYC).", "r²SCAN relaxation of the glass in the DFT code, 6 runs (105 atoms): 90 to 302 s each on 16 vCPUs (AMD EPYC, Intel Xeon).", "levels of the glass in the DFT code, once with HSE06 and twice with dielectric-dependent PBE0, 6 runs (105 atoms): 228 to 776 s each on 16 vCPUs (AMD EPYC, Intel Xeon).", "melt and quench of the insulator on the channel with PET-MAD, 10 runs (280 atoms): 780 to 4,178 s each on 16 vCPUs (AMD EPYC).", "r²SCAN relaxation of the stack in the DFT code, 10 runs (376 atoms): 167 to 543 s each on 16 vCPUs (AMD EPYC, Intel Xeon)."]}